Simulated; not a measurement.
{"formula": "Na2CmF6", "space_group": "P-3", "property": "magnetic ground state among collinear orders", "method": {"name": "r²SCAN", "program": "dft", "known_error": "On compounds of Ce, Yb and the actinides in our tests, it told rightly whether a magnet has a net moment or is an antiferromagnet in 29 of 41, and gave moments to 30 of 43 that have no magnetic order."}, "notes": ["The moments are spins alone, and a site's is that within a sphere whose radius is about 0.4 of its atom's shortest bond.", "A label such as F2 counts that element's sites, in the structure's order.", "The values with spin–orbit coupling rest on a further run, with no atom moved and the spins started along c. All the others leave it out.", "Nearly all the compounds of Cm from which the hull is built are copies of like elements' compounds, so a missing competing phase is likelier than usual.", "A partly filled 5f shell has several states in r²SCAN, and a calculation can end in one that is up to 0.1 eV per atom above the lowest, with another gap and another ranking of the magnetic orders.", "The moments on curium are the spins alone, without the orbital moment, which opposes the spin and is usually as large or larger. The real moments on curium, and their order, may be quite different, or they may vanish.", "r²SCAN puts the filled 5f levels of curium too high and the empty ones too low, so the real gap may be much wider than r²SCAN's, as it was by 1.5 to 2 eV in our tests of three dioxides."], "caution": "Some of these results are doubtful; see the notes after them.", "structure": {"cell": {"a": 6.021, "c": 7.085}, "sites": [["Na", "1a", 0, 0, 0], ["Na", "1b", 0, 0, 0.5], ["Na", "2d", "1/3", "2/3", 0.1335], ["Cm", "2d", "1/3", "2/3", 0.6474], ["F", "6g", 0.0723, 0.3879, 0.391], ["F", "6g", 0.0847, 0.3781, 0.8529]], "relaxed_in": "r²SCAN", "starting_structure": "a guess, made by putting other elements into another crystal's structure, with its cell estimated from like compounds, by learned potentials and a fit to DFT's volumes"}, "values": {"magnetic_order": "ferromagnetic", "kind_of_order_is_decided_in_this_method": true, "net_moment_μB_per_formula_unit": 6.0, "magnetisation_T": 0.63, "site_moments_μB": {"Cm": 5.62, "F2": -0.03}, "with_spin_orbit": {"sizes_of_spin_moments_μB": {"Cm": 5.35}, "net_spin_moment_μB_per_formula_unit": 5.79}, "without_it_on_the_same_k_points": {"sizes_of_spin_moments_μB": {"Cm": 5.62}, "net_spin_moment_μB_per_formula_unit": 6.0}, "list_of_orders": [{"order": "parallel spins", "energy_meV_per_magnetic_atom": 0}, {"order": "spins opposed in none of the Cm–Cm pairs at 4.06 Å, all at 6.09 Å and none at 7.26 Å", "energy_meV_per_magnetic_atom": 4.2}, {"order": "spins opposed in 1/3 of the Cm–Cm pairs at 4.06 Å, 1/3 at 6.09 Å and 2/3 at 7.26 Å", "energy_meV_per_magnetic_atom": 4.4}, {"order": "spins opposed in 1/3 of the Cm–Cm pairs at 4.06 Å, 1/3 at 6.09 Å and all at 7.26 Å", "energy_meV_per_magnetic_atom": 4.4}, {"order": "spins opposed in all of the Cm–Cm pairs at 4.06 Å, none at 6.09 Å and all at 7.26 Å", "energy_meV_per_magnetic_atom": 7.2}]}, "ground_state": {"method": "r²SCAN", "program": "dft", "energy_above_hull_meV_per_atom": 0}, "notes_on_the_results": {"notes": ["By their coarse meshes of k-points, the list's energies can be several meV off.", "This is the lowest state found from nine collinear starts. The list's distances and energies, per Cm, are from rougher runs with fewer k-points, on the structure relaxed from parallel spins. With the full k-points, and relaxed only where that promised a gain, the best other state lies 4.2 meV per Cm higher. The list leaves out further states, from +5.6 up."]}}